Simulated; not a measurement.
{"formula": "Ba2Cu(PO4)2", "space_group": "C2/m", "property": "surface energy and band edges", "of": {"face": "(1 0 0)", "termination": "half a plane of Cu, with O at 0.54 Å beneath it as cut"}, "method": {"name": "r²SCAN on a slab, with HSE06 for the band edges that are marked so", "program": "dft", "known_error": "Magnets with a gap are untested, and on ten faces of other crystals ionisation energies were on average 0.8 eV too low in r²SCAN and 0.4 eV off in HSE06, and up to 1.7 and 1.1 too low."}, "notes": ["The slab was started in the crystal's magnetic order, and no other was tried at the face.", "The band edges are the crystal's own, and leave out the face's states in the gap.", "The moments are sizes, for each element's outermost atoms, however deep those lie. Each is within a sphere whose radius is about 0.4 of its atom's shortest bond, so a change in that bond at the face changes the value by that alone.", "The cut leaves half of one plane on each side, and a face that ends in a whole plane can have very different values.", "The cut breaks 5.6 Ba–O (2.63 Å) and 5.6 Cu–O (1.94 Å) bonds per nm², for the two new faces together.", "The slab's atoms weren't shaken in DFT, so any distortion that orders the orbitals at the face may have been missed. In our tests with a U on six faces whose ions have a choice of orbitals, shaking lowered two surface energies, by 12 and 23%.", "The slab is bare and stoichiometric. A learned potential (PET-OMat) chose its cut and starting positions, from which r²SCAN relaxed it, with its middle held. A reconstruction may have been missed.", "The remaining notes are on the crystal's structure and ground state.", "r²SCAN can choose the wrong magnetic order, or give one to a crystal that really has none."], "caution": "Some of these results are doubtful; see the notes after them.", "values": {"surface_energy_J_per_m2": 0.67, "ionisation_energy_eV": 6.42, "electron_affinity_eV": 4.53, "ionisation_energy_hse06_eV": 7.49, "electron_affinity_hse06_eV": 3.33, "gap_at_face_eV": 1.56, "filled_surface_states_above_valence_top_eV": 0.33, "tensile_surface_stress_averaged_over_directions_N_per_m": 0.2, "outer_atoms_move_out_from_slab_middle_A": {"Cu": -0.81}, "moment_within_spheres_of_topmost_atoms_μB": {"Cu": 0.6}, "their_moment_within_spheres_in_the_crystal_μB": {"Cu": 0.68}}, "structure": {"cell": {"a": 12.198, "b": 5.144, "c": 6.894, "beta": 105.61}, "sites": [["Ba", "4i", 0.3261, 0, 0.2854], ["Cu", "2a", 0, 0, 0], ["P", "4i", 0.3673, 0, 0.7987], ["O", "4i", 0.2455, 0, 0.6585], ["O", "4i", 0.4539, 0, 0.6768], ["O", "8j", 0.1215, 0.256, 0.0624]], "relaxed_in": "r²SCAN", "starting_structure": "a calculated one from the Materials Project", "slab": {"atoms": 78, "thickness_A": 17.6, "surface_cell": {"a": 6.89, "b": 10.29, "gamma": 90.0}}}, "ground_state": {"method": "r²SCAN", "program": "dft", "energy_above_hull_meV_per_atom": 0, "magnetic_order": "antiferromagnetic"}, "notes_on_the_results": {"notes": ["Relaxing moves Cu atoms by up to 1.3 Å, so the values are of a face that has rearranged, and may no longer end as it was cut.", "The remaining notes are on the crystal's structure and ground state.", "Without a U, the gap in r²SCAN of a compound with moments on an open d shell can be several times too narrow."]}, "run_times": {"this_property": ["The learned potential PET-OMat, first guess at the structure, which DFT may not use (26 atoms): 12 s on 4 vCPUs (AMD EPYC).", "The learned potential PET-OMat, screening and relaxations of candidate slabs, 4 runs: from 2.3 min (at most 96 atoms, 1 face) to 9.2 min (at most 96 atoms, 11 faces) on 16 vCPUs, summing to 19 min.", "r²SCAN relaxation in a fixed cell, 6 runs (spin-polarised, cell with vacuum): from 46 s (52 atoms, 4 k-points, 5 steps) to 2.3 min (78 atoms, 6 k-points, 9 steps) on 16 vCPUs (AMD EPYC), summing to 7.4 min.", "r²SCAN single point, 12 runs (spin-polarised): from 10 s (26 atoms, 30 k-points) to 91 s (78 atoms, 12 k-points, cell with vacuum) on 16 vCPUs (AMD EPYC), summing to 8.1 min.", "r²SCAN single point with band energies, 4 runs (spin-polarised): from 10 s (26 atoms, 18 k-points, bands at 1 k-point) to 3.9 min (78 atoms, 12 k-points, bands at 17 k-points, cell with vacuum) on 16 vCPUs (AMD EPYC), summing to 9.4 min.", "HSE06 single point with band energies (26 atoms, 18 k-points, bands at 5 k-points, spin-polarised): 72 s on 16 vCPUs (AMD EPYC).", "HSE06 single point, 3 runs (52 atoms, 4 k-points, spin-polarised, cell with vacuum): 46 to 65 min each on 16 vCPUs (AMD EPYC), summing to 2.8 h.", "Together these used 57 vCPU-hours.", "These runs were for 3 cuts of its faces together."]}}